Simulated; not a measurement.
{"property": "capture of carriers at a defect's level", "host": "crystalline InGaZnO₄, with Ga and Zn ordered in rows", "formula": "InGaZnO4", "space_group": "P2/m", "defect": "N on a site of O next to Si on a site of Ga", "symbol": "N_O–Si_Ga", "level": "(+2/+1)", "lies_on": "site 3 of O's 4 kinds (2 Ga and 2 Zn at a mean 2.03 Å in the crystal)", "method": "Every value is calculated by DFT, and not measured, in our plane-wave PAW DFT code. Each is under its method's name: the screened hybrid HSE06; DD-r²SCAN, which is r²SCAN with a share of 1/ε∞ = 0.247 of unscreened exact exchange; the middle-range hybrid HISS; or plain r²SCAN, whose gap is too narrow. The cell has 168 sites, on r²SCAN's lattice, with one mean-value k-point and smooth cutoffs centred on 510 eV (HSE06 and HISS) and 540 eV (DD-r²SCAN and r²SCAN). Each charge's start came from a search of many sites, shapes and spins in r²SCAN and HSE06, on an earlier build. HSE06 relaxed those starts. To find two states that a downhill path joins, one charge's structure is then given the other charge and relaxed. Each method relaxed both states at those spins, and followed each along the line through the minima, with closed shells kept unpolarised. Lower electronic states were searched for at both minima's structures, and not at the other points. The points take a looser SCF tolerance than the default, which moved a test's energy by under 0.2 meV. Where the carrier leaves its orbital on the defect, the difference of the two curves is extended as a straight line. Levels have Kumagai and Oba's correction (Phys. Rev. B 89, 195205), and count from that method's own band edges. The ions beyond the cell are added, as a second vibration that a point charge displaces, to the relaxation energies, Huang–Rhys factors, light, barriers and cross-sections. Cross-sections follow Alkauskas, Yan and Van de Walle (Phys. Rev. B 90, 075202), on each method's anharmonic curves. All take HSE06's electron–phonon coupling with the bands within 26 meV of the edge, uncorrected for the cell's charge, and a point charge's Sommerfeld factor at HSE06's harmonic mean mass. That analysis is by our own code. There is no spin–orbit coupling, dispersion term, vibrational entropy or narrowing of the gap by vibrations.", "lab_check": {"result": "This kind missed most of the marks that were set before it was compared with measurements. Only its levels passed. The figures are HSE06's, mostly for Si, Ge and GaN, and no gate oxide or silicon nitride was checked.", "levels": "Passed in HSE06 and DD-r²SCAN, and missed in the other two. 55 of 57 were found, and missed by 0.13 eV on average (10% of the gap), and by up to 0.67. DD-r²SCAN's missed by 0.13, HISS's by 0.18 and r²SCAN's by 0.28. Differences within a host missed by 0.14 eV, which is 90% of their mean size, though those over 0.2 eV had the right sign in 93% of pairs. The only three in oxides (Ga₂O₃ and ZnO) were all about 0.4 eV too shallow (34 to 71% of their depth). HSE06's gaps of GaN and AlN are 8% too narrow, and the other hybrids' 5 to 16% too wide. Oxides' gaps may be further off.", "relaxation_energies": "Missed. 20 were too large by 0.17 eV on average (53% of the measured mean), as an offset and not a factor, and the other hybrids' were larger still. In GaN about 0.07 eV of that comes from how the measured ones are defined. Changes within a host were good to 28%, and those over 0.1 eV had the right sign in 96% of pairs. Ten phonon energies were 37% too low, largely as they leave out the ions beyond the cell.", "light": "Missed. All 16 energies were too low, by 0.45 eV on average (17%; DD-r²SCAN's missed by 12% and HISS's by 11%) and by up to 1.3 in ZnO, though changes over 0.2 eV within a host all had the right sign. Ten widths in GaN were within 11% on average, but their order was unreliable.", "cross_sections": "Missed badly. 30 of 44 got a value. The 16 that release under three times their relaxation energy were off by a median factor of 10, and by up to 10⁵. The other 14 were off by a median factor of about 6,000, and by up to 10¹⁰ or more, nearly all too low, as were all 7 at attractive centres.", "barriers": "Missed. The cross-sections' own had a value for only 11, which missed by 0.02 eV on average, or as much as their size. Of the 16 classical barriers on the curves, 8 were under 0.1 eV, and the rest were 0.12 to 2.3 eV. So a high barrier or a small cross-section here doesn't show that the real capture is slow."}, "known_error": "A random sample, of 69 levels of 25 defects, was repeated in HSE06 in a cell about twice as large, at one k-point. In gaps over 2 eV the levels moved by 0.3% of the gap on average, the relaxation energies by 1.5% of their mean and the barriers by 5% of theirs. In narrower gaps those were 1.3%, 7% and 27%, the last mostly in a few cases. Cross-sections typically moved under twofold, but at worst by over 10⁵ (in Ge). By the later, fuller set of those repeats, about one in nine distances between the minima, and one in seven Huang–Rhys factors, moved by 10% or more. Searching 26 crossings in all coordinates changed their barriers by about 20% of their mean, and lowered 5 by over 0.1 eV. In a small cell, VASP's HSE06 repeated 172 sums of the two relaxation energies to 0.3% of their mean in the wider gaps, and to 0.5% in the narrower. In one more it ended in another electronic state, and was 55% higher. A barrier that rests on an extended curve is rough. Searching 61 defects again, with three times the random moves, found a lower state at 7 of their 183 stable charges (4%).", "definitions": "Q is the mass-weighted distance along the straight line from the higher charge's minimum (x = 0) to the lower's (x = 1). A charge's relaxation energy is its energy at the other's structure above its own minimum. Its phonon energy is from the cell's curvature along Q about that minimum, and its Huang–Rhys factor counts the phonons in its relaxation. A barrier on the curves is the least classical energy at which the two states meet, with the carrier at its band's edge. Tunnelling or a crossing off the line can make a real activation energy far lower, and a repulsive centre's field adds to it. Marcus's is (released − λ)²/4λ, for the mean relaxation energy λ, where the two are within twofold. A capture is inverted if it releases more than the final charge's relaxation energy. Light's energies are vertical ones, between the level and that band's edge. They're given where they lie in the gap and both charges keep the carrier on the defect, and don't show that it glows. A width is at half height, for a Gaussian. It takes one vibration along the line for all those in the cell, and so is narrower than they would give wherever soft and stiff ones both take part. A cross-section is for direct capture by many phonons alone, into one final structure, and is the coefficient over √(3kT/m), with the density-of-states mass. It leaves out capture through excited or hydrogen-like states, other vibrations, Auger capture and light, so a real one can be far larger. The carrier is taken to be in its band, though many oxides trap holes by themselves. A host's atom between the sites, with an empty site beside it, has sometimes just swung aside by about 1 Å, with its bonds whole. A small v is a vacancy.", "notes_with_values_in_HSE06_unless_they_name_another_method": ["Some of these results are doubtful; see the notes after them."], "band_gap_eV": {"HSE06": 3.02, "DD-r²SCAN": 4.08, "HISS": 4.04, "r²SCAN": 1.79}, "level_above_valence_band_eV": {"HSE06": 0.07, "DD-r²SCAN": 0.36, "HISS": 0.44, "r²SCAN": -1.01}, "distance_between_the_minima_u½Å": {"HSE06": 6.04, "DD-r²SCAN": 6.07, "HISS": 6.27, "r²SCAN": 6.01}, "longest_move_of_an_atom_Å": {"HSE06": 0.65, "DD-r²SCAN": 0.66, "HISS": 0.71, "r²SCAN": 0.62}, "part_of_each_relaxation_energy_from_ions_beyond_the_cell_eV": 0.26, "states": [{"charge": 2, "net_spin_μB": 0, "structure_in_HSE06": "One N lies 0.62 Å from a 4-fold site of O, with 1 O at 1.57 Å, 1 Si at 1.72 Å, 1 Ga at 2.17 Å and 1 Zn at 2.31 Å. One Si lies 0.37 Å from a 5-fold site of Ga, with 3 O at 1.63 to 1.66 Å and 1 N at 1.72 Å. Those two atoms are 1.72 Å apart.", "relaxation_is_a_rough_one_from_an_extended_curve_in": "r²SCAN", "relaxation_energy_eV": {"HSE06": 1.22, "DD-r²SCAN": 1.36, "HISS": 1.69, "r²SCAN": 0.46}, "phonon_energy_meV": {"HSE06": 42, "DD-r²SCAN": 44, "HISS": 50, "r²SCAN": 32}, "Huang_Rhys_factor": {"HSE06": 26.0, "DD-r²SCAN": 29.0, "HISS": 33.0, "r²SCAN": 9.8}}, {"charge": 1, "net_spin_μB": 1, "structure_in_HSE06": "One N lies on a 4-fold site of O, with 1 Si at 1.76 Å, 1 Ga at 1.99 Å and 1 Zn at 2.04 Å. One Si lies on a 5-fold site of Ga, with 3 O at 1.64 to 1.68 Å and 1 N at 1.76 Å. Those two atoms are 1.76 Å apart.", "relaxation_is_a_rough_one_from_an_extended_curve_in": "HSE06, DD-r²SCAN, HISS and r²SCAN", "relaxation_energy_eV": {"HSE06": 4.4, "DD-r²SCAN": 4.78, "HISS": 5.23, "r²SCAN": 3.88}, "phonon_energy_meV": {"HSE06": 32, "DD-r²SCAN": 32, "HISS": 34, "r²SCAN": 29}, "Huang_Rhys_factor": {"HSE06": 130.0, "DD-r²SCAN": 140.0, "HISS": 150.0, "r²SCAN": 130.0}}], "electron_capture": {"reaction": "N_O–Si_Ga(+2) + e⁻ → N_O–Si_Ga(+1)", "centre": "attractive", "energy_released_eV": {"HSE06": 2.95, "DD-r²SCAN": 3.72, "HISS": 3.6, "r²SCAN": 2.8}, "barrier_rests_on_an_extended_curve_in": "DD-r²SCAN", "barrier_on_the_curves_eV": {"DD-r²SCAN": 0.07, "r²SCAN": 0.07}, "no_cross_section": "No usable electron–phonon coupling was obtained."}, "hole_capture": {"reaction": "N_O–Si_Ga(+1) + h⁺ → N_O–Si_Ga(+2)", "centre": "repulsive", "energy_released_eV": {"HSE06": 0.07, "DD-r²SCAN": 0.36, "HISS": 0.44, "r²SCAN": -1.01}, "no_cross_section": "No usable electron–phonon coupling was obtained."}, "agreement_between_methods": {"the_level_lies": {"in the gap's lower half": "HSE06, DD-r²SCAN and HISS", "outside the gap": "r²SCAN"}, "the_lower_barrier_on_the_curves_is": {"the electron's": "HSE06, DD-r²SCAN, HISS and r²SCAN"}, "the_electron's_capture_is": {"not inverted": "HSE06, DD-r²SCAN, HISS and r²SCAN"}, "the_hole's_capture_is": {"not inverted": "HSE06, DD-r²SCAN, HISS and r²SCAN"}, "range_of_λ_among_the_hybrids_as_percent_of_its_mean": 21}, "atoms_in_HSE06": {"orbital_that_takes_the_carrier": "By Löwdin's projections at x = 0.5 and one k-point, which can make like atoms differ, it has 56% on N1 (mostly p) and 24% on O1 (mostly p), and 2% on the half of the atoms that is furthest from the defect.", "bonds_and_near_distances_that_change_most_Å_from_+2_to_+1": ["O1–N1 1.569 → 2.672", "O1–Zn3 2.469 → 1.964", "Ga2–O1 2.146 → 1.846", "Ga2–O3 2.251 → 2.526", "Zn1–N1 2.307 → 2.041", "Ga1–N1 2.167 → 1.987"], "columns": "atom | place at x = 0, in Å from the defect's middle | move to x = 1, in Å | moments at x = 0 and 1, in μB | Bader charges likewise", "nearest_atoms": ["N1 | -0.03 0.77 0.39 | 0.06 0.34 -0.39 | 0.00 0.72 | -1.20 -1.43", "Si1 | 0.03 -0.77 -0.39 | 0.01 0.14 0.07 | 0.00 0.03 | 3.26 3.25", "O1 | -0.07 0.01 1.77 | 0.07 -0.55 0.34 | 0.00 0.06 | -0.93 -1.31", "O2 | 0.06 -0.60 -2.01 | 0.02 0.06 0.01 | 0.00 0.04 | -1.54 -1.50", "O3 | -1.35 -1.52 0.09 | -0.01 0.11 -0.09 | 0.00 0.00 | -1.53 -1.54", "O4 | 1.42 -1.54 0.07 | 0.02 0.09 -0.05 | 0.00 0.00 | -1.53 -1.53", "Ga1 | -1.60 2.21 -0.01 | 0.00 0.04 -0.10 | 0.00 0.01 | 1.94 1.95", "Zn1 | 1.69 2.23 -0.06 | 0.01 0.03 -0.09 | 0.00 0.02 | 1.33 1.33", "Zn2 | 0.08 1.71 2.74 | 0.02 -0.35 -0.16 | 0.00 0.02 | 1.34 1.34", "O5 | -1.63 2.33 2.05 | 0.06 -0.09 -0.01 | 0.00 0.02 | -1.32 -1.33", "Ga2 | -1.57 -1.42 2.33 | 0.03 -0.05 0.19 | 0.00 0.00 | 1.96 1.98", "Zn3 | 1.78 -1.47 2.46 | -0.09 0.02 0.07 | 0.00 0.00 | 1.34 1.35"]}, "curves_in_HSE06": {"columns": "x | Q in u½Å | the cell's energy in eV above its own minimum, of N_O–Si_Ga(+2) | of N_O–Si_Ga(+1). Brackets mark a point that the curve leaves out, as one charge's electrons are changing their state there or before it, and a dash one that wasn't obtained.", "points": ["-0.40 | -2.43 | 2.677 | (5.869)", "-0.32 | -1.96 | 1.458 | (4.651)", "-0.23 | -1.42 | 0.621 | (3.817)", "-0.19 | -1.13 | 0.351 | (3.548)", "0.00 | 0.00 | 0.000 | (3.201)", "0.17 | 1.01 | 0.135 | 2.959", "0.33 | 2.01 | 0.386 | 1.887", "0.50 | 3.02 | 0.614 | 1.054", "0.67 | 4.03 | 0.761 | 0.473", "0.83 | 5.03 | 0.847 | 0.121", "1.00 | 6.04 | 0.961 | 0.000", "1.18 | 7.13 | 1.229 | 0.149", "1.36 | 8.22 | (1.734) | 0.609", "1.54 | 9.31 | (2.542) | 1.406", "1.73 | 10.46 | (3.729) | 2.601"]}, "host_crystal": {"primitive_cell_Å": ["6.6346 0.0248 0.0275", "-1.6479 2.8543 0.0000", "1.6985 0.9806 8.6074"], "supercell_matrix": [[-2, -3, 1], [0, 3, -1], [-1, -3, -1]], "nearest_image_Å": 13.2, "means_over_directions_in_r²SCAN": {"optical_permittivity": 4.05, "static_permittivity": 11.9, "mean_longitudinal_optical_phonon_meV": 70}, "masses_of_one_band_and_valley_in_HSE06": {"electron": {"density_of_states": 0.25, "harmonic_mean": 0.25}, "hole": {"density_of_states": 2.1, "harmonic_mean": 1.7}}}, "notes_on_the_results": {"notes_with_values_in_HSE06_unless_they_name_another_method": ["This N_O–Si_Ga(+2) lies 0.65 eV above the lowest that was found at that charge, and so is metastable. The level between the two charges' lowest states is at 0.72 eV from the valence band's edge.", "At the other charge's structure N_O–Si_Ga(+2) has a lower electronic state than the one whose values are given: by 0.50 eV in HSE06 (net spin 2 μB), 0.63 eV in DD-r²SCAN (net spin 2 μB) and 0.59 eV in HISS (net spin 2 μB).", "In HSE06, DD-r²SCAN and HISS an atom moves by over 0.6 Å, so one straight vibration describes the change only roughly.", "In r²SCAN the level lies outside the gap, so one of the two charges would give up its carrier to a band.", "In r²SCAN a curve has a hump between the minima, so the straight line is a poor path, and its barriers, phonon energies and cross-sections may be far off."]}, "run_times": ["HSE06 relaxation and search for lower electronic states in our DFT code, 4 runs (168 atoms): 25 to 34 s each on one H100.", "HSE06 in our DFT code: both charges' relaxations, the points of both curves, and the searches for lower electronic states (168 atoms): 267 s on one H100.", "HSE06 relaxation of the perfect supercell, and band edges in the primitive cell, in our DFT code (168 atoms): 20 s on one H200.", "DD-r²SCAN in our DFT code: both charges' relaxations, the points of both curves, and the searches for lower electronic states (168 atoms): 361 s on one H100.", "DD-r²SCAN relaxation of the perfect supercell, and band edges in the primitive cell, in our DFT code (168 atoms): 27 s on one H200.", "HISS in our DFT code: both charges' relaxations, the points of both curves, and the searches for lower electronic states (168 atoms): 391 s on one H100.", "HISS relaxation of the perfect supercell, and band edges in the primitive cell, in our DFT code (168 atoms): 41 s on one H200.", "r²SCAN in our DFT code: both charges' relaxations, the points of both curves, and the searches for lower electronic states (168 atoms): 1,230 s on 32 vCPUs (AMD EPYC 9755).", "r²SCAN relaxation of the perfect supercell, and band edges in the primitive cell, in our DFT code (168 atoms): 18 s on 32 vCPUs (AMD EPYC)."]}